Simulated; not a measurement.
{"series": "XPS lines: Interstitials at interface 1, in a stack of amorphous HfO₂ between TiN(001) electrodes, by the element", "what_changes": "the element. The atom with the hole differs too, as each member says", "about": "These values are gathered from the members' own records, and the series may have further members that aren't given here. A pair of members is compared in the methods that have both. The methods disagree on it if two put it in opposite orders, each by more than any stated margin, and it's otherwise too close to tell if one is within that margin. Signs are counted likewise. A percentage is null where the mean size is within the margin. Agreement between methods doesn't show that they're right.", "quantities": [{"quantity": "the change that the defect makes in an atom's Hf 4f binding energy, in eV", "methods_and_checks": ["XPS binding energies by ΔSCF in VASP 6.6.1, with plane waves to 420 eV and PAW potentials, in the meta-GGA r²SCAN, the meta-GGA LAK and the GGA PBEsol, each self-consistent. A binding energy is the total energy with one core electron taken from one atom, less the ground state's, with the atoms held. The valence electrons relax about the hole. The hole is spherical and has no spin, and the other core electrons are frozen, so there are no multiplets, spin–orbit splittings, satellites or widths. The structures were relaxed beforehand in our DFT code's r²SCAN. The runs have the one k-point (¼, ¼, 0), 0.2 eV of Gaussian smearing and no spin. The electron goes to the Fermi level, so the cell stays neutral. The hole's periodic images are removed by this study's own model of a Gaussian charge between grounded plates, with the oxide's calculated optical permittivity. The metal's electrons screen the hole, partly on its own atom, whose gain is counted in the bands within about 1 eV of the Fermi level. Holes are made only in the metal and within about 5.5 Å of it, since in so small a cell a further one and its images can pull the oxide's conduction band down to the Fermi level. The defect has the lowest form that a search found near its site, from starts that were built by rule or proposed by learned potentials. It's named as it was built, and its bonds show what it became. Only a few of the added and near atoms have a hole. Most near ones were picked for a bond to an added atom or for the largest change of their potential in our DFT code, so they aren't typical. The Fermi level sets its charge. Its own images are removed by that model too, with the static permittivity and a charge that is fitted to the far atoms' levels. Each binding energy is calculated as a difference from the same line in a gas. A shift uses no measured value. Against measurements, this study's HSE06 values (r²SCAN's at metals) were off on average by 0.32 eV (28.4%) in 55 shifts of atoms at interfaces or defects (with the right sign in 50 of the 51 of 0.3 eV or more), 0.33 eV (12.1%) in 16 shifts between layers (with the right sign in 16 of the 16 of 0.3 eV or more) and 0.42 eV (42% of a typical shift of 1 eV) in 38 lines counted from another element's or from a metal's Fermi level. Our marks are 25% with nine right signs in ten for each of the first two groups, and 0.5 eV for the third. By those, the first misses. Without GeO₂'s values, whose miss led us to change Ge's PAW file, the first group was 0.29 eV (26.6%) off, and the first misses. 49 more measured values have no calculated one. A measured peak's assignment to a bonding is itself often inferred, and some were measured on another shell, as Ga's and Ge's 3d. As a test of the frozen core, HSE06's shifts between gas molecules were set against all-electron ΔSCF in PySCF: Hf 4f was, on average over 3 shifts, 0.29 eV (21%) too large. Each value is one atom's, in one small model, and atoms of one bonding differ by a few tenths of an eV in a glass. The core is frozen but for the hole."], "members": [{"member": "interstitial F, 1.7 Å into the amorphous HfO₂ from the electrode's outer plane at interface 1: Hf266, bonded to the added F, with bonds to five O, one F and one N", "note": "With the defect, O144 lies 1.6 Å from its own site in the clean stack; 15 bonds beyond the defect's own atoms have formed or broken, so the changes include a rearrangement of the stack. In r²SCAN, LAK and PBEsol the hole on Hf266 with the defect takes much of an electron from the metal, so its line is a well-screened state's, up to about 1 eV under the poorly screened one. In r²SCAN, LAK and PBEsol the hole on Hf266 in the clean stack takes much of an electron from the metal, so its line is a well-screened state's, up to about 1 eV under the poorly screened one.", "r²SCAN": 1.25, "LAK": 1.24, "PBEsol": 1.22}, {"member": "interstitial H, 1.6 Å into the amorphous HfO₂ from the electrode's outer plane at interface 1: Hf229, bonded to the added H, with bonds to five O, one H and one N", "note": "With the defect, O144 lies 1.4 Å from its own site in the clean stack; 13 bonds beyond the defect's own atoms have formed or broken, so the changes include a rearrangement of the stack. In r²SCAN, LAK and PBEsol the hole on Hf229 with the defect takes much of an electron from the metal, so its line is a well-screened state's, up to about 1 eV under the poorly screened one. In r²SCAN, LAK and PBEsol the hole on Hf229 in the clean stack takes much of an electron from the metal, so its line is a well-screened state's, up to about 1 eV under the poorly screened one.", "r²SCAN": 0.44, "LAK": 0.44, "PBEsol": 0.44}, {"member": "interstitial H, 1.6 Å into the amorphous HfO₂ from the electrode's outer plane at interface 1: Hf266, bonded to the added H, with bonds to five O, one H and one N", "note": "With the defect, O144 lies 1.4 Å from its own site in the clean stack; 13 bonds beyond the defect's own atoms have formed or broken, so the changes include a rearrangement of the stack. In r²SCAN, LAK and PBEsol the hole on Hf266 with the defect takes much of an electron from the metal, so its line is a well-screened state's, up to about 1 eV under the poorly screened one. In r²SCAN, LAK and PBEsol the hole on Hf266 in the clean stack takes much of an electron from the metal, so its line is a well-screened state's, up to about 1 eV under the poorly screened one.", "r²SCAN": 0.87, "LAK": 0.86, "PBEsol": 0.83}, {"member": "interstitial N, 2.2 Å into the amorphous HfO₂ from the electrode's outer plane at interface 1: Hf229, bonded to the added N, with bonds to five O and two N", "note": "With the defect, the added N290 has taken the site of O186, which has moved by 3.2 Å; 20 bonds beyond the defect's own atoms have formed or broken, so the changes include a rearrangement of the stack. In r²SCAN, LAK and PBEsol the hole on Hf229 in the clean stack takes much of an electron from the metal, so its line is a well-screened state's, up to about 1 eV under the poorly screened one.", "r²SCAN": 0.06, "LAK": 0.09, "PBEsol": 0.0}, {"member": "interstitial O, 1.7 Å into the amorphous HfO₂ from the electrode's outer plane at interface 1: Hf266, bonded to the added O, with bonds to seven O and one N", "note": "With the defect, O144 lies 1.8 Å from its own site in the clean stack; the added O290 has taken the site of O144; 16 bonds beyond the defect's own atoms have formed or broken, so the changes include a rearrangement of the stack. In r²SCAN and LAK the hole on Hf266 with the defect takes much of an electron from the metal, so its line is a well-screened state's, up to about 1 eV under the poorly screened one. In r²SCAN, LAK and PBEsol the hole on Hf266 in the clean stack takes much of an electron from the metal, so its line is a well-screened state's, up to about 1 eV under the poorly screened one.", "r²SCAN": 1.04, "LAK": 1.04, "PBEsol": 0.97}], "agreement": {"margin": 0.1, "all methods": {"on_each_member's_sign": {"agree": 4, "disagree": 0, "too_close_to_tell": 1}, "on_each_pair's_order": {"agree": 10, "disagree": 0}}, "LAK against r²SCAN": {"on_each_member's_sign": {"agree": 4, "disagree": 0, "too_close_to_tell": 1}, "on_each_pair's_order": {"agree": 10, "disagree": 0}, "mean_difference": 0.002, "mean_absolute_difference_as_percent_of_the_mean_size": 1.4, "mean_absolute_difference_in_changes_between_members_as_percent_of_their_mean_size": 3.0}, "PBEsol against r²SCAN": {"on_each_member's_sign": {"agree": 4, "disagree": 0, "too_close_to_tell": 1}, "on_each_pair's_order": {"agree": 10, "disagree": 0}, "mean_difference": -0.04, "mean_absolute_difference_as_percent_of_the_mean_size": 5.5, "mean_absolute_difference_in_changes_between_members_as_percent_of_their_mean_size": 5.7}}}, {"quantity": "the change that the defect makes in an atom's O 1s binding energy, in eV", "methods_and_checks": ["XPS binding energies by ΔSCF in VASP 6.6.1, with plane waves to 420 eV and PAW potentials, in the meta-GGA r²SCAN, the meta-GGA LAK and the GGA PBEsol, each self-consistent. A binding energy is the total energy with one core electron taken from one atom, less the ground state's, with the atoms held. The valence electrons relax about the hole. The hole is spherical and has no spin, and the other core electrons are frozen, so there are no multiplets, spin–orbit splittings, satellites or widths. The structures were relaxed beforehand in our DFT code's r²SCAN. The runs have the one k-point (¼, ¼, 0), 0.2 eV of Gaussian smearing and no spin. The electron goes to the Fermi level, so the cell stays neutral. The hole's periodic images are removed by this study's own model of a Gaussian charge between grounded plates, with the oxide's calculated optical permittivity. The metal's electrons screen the hole, partly on its own atom, whose gain is counted in the bands within about 1 eV of the Fermi level. Holes are made only in the metal and within about 5.5 Å of it, since in so small a cell a further one and its images can pull the oxide's conduction band down to the Fermi level. The defect has the lowest form that a search found near its site, from starts that were built by rule or proposed by learned potentials. It's named as it was built, and its bonds show what it became. Only a few of the added and near atoms have a hole. Most near ones were picked for a bond to an added atom or for the largest change of their potential in our DFT code, so they aren't typical. The Fermi level sets its charge. Its own images are removed by that model too, with the static permittivity and a charge that is fitted to the far atoms' levels. Each binding energy is calculated as a difference from the same line in a gas, and put on an absolute scale by the measured O 1s at 539.9 eV in H₂O (as given in Huang, J. Chem. Theory Comput., 20, 7990, 2024). A shift uses no measured value. Against measurements, this study's HSE06 values (r²SCAN's at metals) were off on average by 0.32 eV (28.4%) in 55 shifts of atoms at interfaces or defects (with the right sign in 50 of the 51 of 0.3 eV or more), 0.33 eV (12.1%) in 16 shifts between layers (with the right sign in 16 of the 16 of 0.3 eV or more) and 0.42 eV (42% of a typical shift of 1 eV) in 38 lines counted from another element's or from a metal's Fermi level. Our marks are 25% with nine right signs in ten for each of the first two groups, and 0.5 eV for the third. By those, the first misses. Without GeO₂'s values, whose miss led us to change Ge's PAW file, the first group was 0.29 eV (26.6%) off, and the first misses. 49 more measured values have no calculated one. A measured peak's assignment to a bonding is itself often inferred, and some were measured on another shell, as Ga's and Ge's 3d. Of the shifts in the first two groups, O's 12 were 0.50 eV (32.1%) off. As a test of the frozen core, HSE06's shifts between gas molecules were set against all-electron ΔSCF in PySCF: O 1s was, on average over 15 shifts, 0.02 eV (1%) off. Each value is one atom's, in one small model, and atoms of one bonding differ by a few tenths of an eV in a glass. The core is frozen but for the hole."], "members": [{"member": "interstitial F, 1.7 Å into the amorphous HfO₂ from the electrode's outer plane at interface 1: O144, 2.2 Å from the defect's centre, with bonds to three Hf", "note": "With the defect, O144 lies 1.6 Å from its own site in the clean stack; 15 bonds beyond the defect's own atoms have formed or broken, so the changes include a rearrangement of the stack.", "r²SCAN": -0.19, "LAK": -0.18, "PBEsol": -0.19}, {"member": "interstitial H, 1.6 Å into the amorphous HfO₂ from the electrode's outer plane at interface 1: O144, 2.0 Å from the defect's centre, with bonds to three Hf", "note": "With the defect, O144 lies 1.4 Å from its own site in the clean stack; 13 bonds beyond the defect's own atoms have formed or broken, so the changes include a rearrangement of the stack.", "r²SCAN": -0.08, "LAK": -0.09, "PBEsol": -0.07}, {"member": "interstitial N, 2.2 Å into the amorphous HfO₂ from the electrode's outer plane at interface 1: O182, 3.1 Å from the defect's centre, with bonds to three Hf", "note": "With the defect, the added N290 has taken the site of O186, which has moved by 3.2 Å; 20 bonds beyond the defect's own atoms have formed or broken, so the changes include a rearrangement of the stack.", "r²SCAN": -1.18, "LAK": -1.2, "PBEsol": -1.08}, {"member": "interstitial O, 1.7 Å into the amorphous HfO₂ from the electrode's outer plane at interface 1: O144, 2.3 Å from the defect's centre, with bonds to three Hf", "note": "With the defect, O144 lies 1.8 Å from its own site in the clean stack; the added O290 has taken the site of O144; 16 bonds beyond the defect's own atoms have formed or broken, so the changes include a rearrangement of the stack.", "r²SCAN": -0.44, "LAK": -0.44, "PBEsol": -0.4}], "agreement": {"margin": 0.1, "all methods": {"on_each_member's_sign": {"agree": 3, "disagree": 0, "too_close_to_tell": 1}, "on_each_pair's_order": {"agree": 5, "disagree": 0, "too_close_to_tell": 1}}, "LAK against r²SCAN": {"on_each_member's_sign": {"agree": 3, "disagree": 0, "too_close_to_tell": 1}, "on_each_pair's_order": {"agree": 5, "disagree": 0, "too_close_to_tell": 1}, "mean_difference": -0.005, "mean_absolute_difference_as_percent_of_the_mean_size": 2.1, "mean_absolute_difference_in_changes_between_members_as_percent_of_their_mean_size": 2.8}, "PBEsol against r²SCAN": {"on_each_member's_sign": {"agree": 3, "disagree": 0, "too_close_to_tell": 1}, "on_each_pair's_order": {"agree": 6, "disagree": 0}, "mean_difference": 0.0375, "mean_absolute_difference_as_percent_of_the_mean_size": 7.9, "mean_absolute_difference_in_changes_between_members_as_percent_of_their_mean_size": 9.3}}}, {"quantity": "the change that the defect makes in an atom's Ti 2p binding energy, in eV", "methods_and_checks": ["XPS binding energies by ΔSCF in VASP 6.6.1, with plane waves to 420 eV and PAW potentials, in the meta-GGA r²SCAN, the meta-GGA LAK and the GGA PBEsol, each self-consistent. A binding energy is the total energy with one core electron taken from one atom, less the ground state's, with the atoms held. The valence electrons relax about the hole. The hole is spherical and has no spin, and the other core electrons are frozen, so there are no multiplets, spin–orbit splittings, satellites or widths. The structures were relaxed beforehand in our DFT code's r²SCAN. The runs have the one k-point (¼, ¼, 0), 0.2 eV of Gaussian smearing and no spin. The electron goes to the Fermi level, so the cell stays neutral. The hole's periodic images are removed by this study's own model of a Gaussian charge between grounded plates, with the oxide's calculated optical permittivity. The metal's electrons screen the hole, partly on its own atom, whose gain is counted in the bands within about 1 eV of the Fermi level. Holes are made only in the metal and within about 5.5 Å of it, since in so small a cell a further one and its images can pull the oxide's conduction band down to the Fermi level. The defect has the lowest form that a search found near its site, from starts that were built by rule or proposed by learned potentials. It's named as it was built, and its bonds show what it became. Only a few of the added and near atoms have a hole. Most near ones were picked for a bond to an added atom or for the largest change of their potential in our DFT code, so they aren't typical. The Fermi level sets its charge. Its own images are removed by that model too, with the static permittivity and a charge that is fitted to the far atoms' levels. Each binding energy is calculated as a difference from the same line in a gas, and put on an absolute scale by the measured Ti 2p₃/₂ at 465.4 eV in TiCl₄ (as given in Kahk, Faraday Discuss., 236, 364, 2022). A shift uses no measured value. Against measurements, this study's HSE06 values (r²SCAN's at metals) were off on average by 0.32 eV (28.4%) in 55 shifts of atoms at interfaces or defects (with the right sign in 50 of the 51 of 0.3 eV or more), 0.33 eV (12.1%) in 16 shifts between layers (with the right sign in 16 of the 16 of 0.3 eV or more) and 0.42 eV (42% of a typical shift of 1 eV) in 38 lines counted from another element's or from a metal's Fermi level. Our marks are 25% with nine right signs in ten for each of the first two groups, and 0.5 eV for the third. By those, the first misses. Without GeO₂'s values, whose miss led us to change Ge's PAW file, the first group was 0.29 eV (26.6%) off, and the first misses. 49 more measured values have no calculated one. A measured peak's assignment to a bonding is itself often inferred, and some were measured on another shell, as Ga's and Ge's 3d. As a test of the frozen core, HSE06's shifts between gas molecules were set against all-electron ΔSCF in PySCF: Ti 2p was, in one shift, 0.29 eV (7%) too large. Each value is one atom's, in one small model, and atoms of one bonding differ by a few tenths of an eV in a glass. The core is frozen but for the hole."], "members": [{"member": "interstitial F, 1.7 Å into the amorphous HfO₂ from the electrode's outer plane at interface 1: Ti125, bonded to the added F, with bonds to five N and one F", "note": "With the defect, O144 lies 1.6 Å from its own site in the clean stack; 15 bonds beyond the defect's own atoms have formed or broken, so the changes include a rearrangement of the stack.", "r²SCAN": -0.07, "LAK": -0.06, "PBEsol": -0.08}, {"member": "interstitial H, 1.6 Å into the amorphous HfO₂ from the electrode's outer plane at interface 1: Ti125, bonded to the added H, with bonds to five N and one H", "note": "With the defect, O144 lies 1.4 Å from its own site in the clean stack; 13 bonds beyond the defect's own atoms have formed or broken, so the changes include a rearrangement of the stack.", "r²SCAN": -0.27, "LAK": -0.26, "PBEsol": -0.29}, {"member": "interstitial N, 2.2 Å into the amorphous HfO₂ from the electrode's outer plane at interface 1: Ti129, bonded to the added N, with bonds to six N", "note": "With the defect, the added N290 has taken the site of O186, which has moved by 3.2 Å; 20 bonds beyond the defect's own atoms have formed or broken, so the changes include a rearrangement of the stack.", "r²SCAN": 0.25, "LAK": 0.28, "PBEsol": 0.18}, {"member": "interstitial O, 1.7 Å into the amorphous HfO₂ from the electrode's outer plane at interface 1: Ti125, bonded to the added O, with bonds to five N and one O", "note": "With the defect, O144 lies 1.8 Å from its own site in the clean stack; the added O290 has taken the site of O144; 16 bonds beyond the defect's own atoms have formed or broken, so the changes include a rearrangement of the stack.", "r²SCAN": 0.17, "LAK": 0.19, "PBEsol": 0.1}], "agreement": {"margin": 0.1, "all methods": {"on_each_member's_sign": {"agree": 2, "disagree": 0, "too_close_to_tell": 2}, "on_each_pair's_order": {"agree": 5, "disagree": 0, "too_close_to_tell": 1}}, "LAK against r²SCAN": {"on_each_member's_sign": {"agree": 3, "disagree": 0, "too_close_to_tell": 1}, "on_each_pair's_order": {"agree": 5, "disagree": 0, "too_close_to_tell": 1}, "mean_difference": 0.0175, "mean_absolute_difference_as_percent_of_the_mean_size": 9.2, "mean_absolute_difference_in_changes_between_members_as_percent_of_their_mean_size": 3.9}, "PBEsol against r²SCAN": {"on_each_member's_sign": {"agree": 2, "disagree": 0, "too_close_to_tell": 2}, "on_each_pair's_order": {"agree": 5, "disagree": 0, "too_close_to_tell": 1}, "mean_difference": -0.0425, "mean_absolute_difference_as_percent_of_the_mean_size": 22.4, "mean_absolute_difference_in_changes_between_members_as_percent_of_their_mean_size": 12.8}}}]}